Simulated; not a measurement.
{"formula": "Ba3CdTi2O8", "space_group": "P-3m1", "property": "spin–orbit splittings at the band edges", "method": {"name": "r²SCAN with spin–orbit coupling", "program": "dft", "known_error": "In our tests on 11 semiconductors with no atom heavier than tellurium, r²SCAN's split-off energies were typically 5% under the measured ones (in Carrier and Wei, arXiv:cond-mat/0403409), while its gaps are usually too narrow, and its spin splittings have had only one test against measurement (Sakano et al., arXiv:1205.3005)."}, "notes": ["The bands, and so the gap, were made self-consistent with spin–orbit coupling, with no atom moved.", "The crystal has an inversion, which with time reversal keeps every level twofold, so no band's spins are split.", "The remaining notes are on the crystal's structure and ground state.", "In a wide-gap oxide of Ti, V, Nb, Ta, Mo or W, the gap in r²SCAN is typically 0 to 15% below the measured edge of absorption, by our tests."], "structure": {"cell": {"a": 5.928, "c": 7.548}, "sites": [["Ba", "1a", 0, 0, 0], ["Ba", "2d", "1/3", "2/3", 0.3491], ["Cd", "1b", 0, 0, 0.5], ["Ti", "2d", "1/3", "2/3", 0.7903], ["O", "2d", "1/3", "2/3", 0.0257], ["O", "6i", 0.1707, 0.8293, 0.6937]], "relaxed_in": "r²SCAN", "starting_structure": "a calculated one from the Alexandria database"}, "values": {"r²SCAN_gap_without_the_coupling_eV": 4.64, "r²SCAN_gap_with_the_coupling_eV": 4.64, "valence_top_at": "M", "conduction_bottom_at": "Γ", "valence_spin_splitting_meV": 0, "valence_spin_splitting_coefficient_α_eV_Å": 0, "conduction_spin_splitting_meV": 0, "conduction_spin_splitting_coefficient_α_eV_Å": 0}, "ground_state": {"method": "r²SCAN", "program": "dft", "energy_above_hull_meV_per_atom": 29, "magnetic_order": "none"}, "notes_on_the_results": {"notes": ["Without the coupling, neither edge is a threefold level that lies clear of the other bands, so no split-off energy is given."]}, "run_times": {"this_property": ["r²SCAN+SOC single point with band energies (14 atoms, 48 k-points, with a search for the band edges over many further k-points): 12 s on 16 vCPUs (Intel Xeon)."]}}